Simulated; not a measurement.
{"formula": "Y2RhB10", "space_group": "Pbam", "property": "Bader charges", "method": {"name": "r²SCAN, with Bader's analysis of the density", "program": "our DFT code", "known_error": "In our tests on over 100 crystals, our DFT code's and VASP's mean charges of an element differed by 0.01 e in the median, and by about 0.3 e at most, in perchlorates, where our DFT code's match a calculation with all the electrons."}, "notes": ["Sites are numbered by element in the order of the structure's list, and are given only where an element's atoms differ by 0.05 e or more.", "A Bader charge is not an oxidation state: in a salt it's usually smaller, and in an alloy it also counts how the atoms share the space.", "Our own script averages the atoms' charges, and gives any maximum of the density on a bond between two like atoms of a non-metal or metalloid to those atoms.", "Electrons between the atoms, as in an electride, count as an atom's unless the density has a maximum there."], "structure": {"cell": {"a": 5.66, "b": 11.291, "c": 4.155}, "sites": [["Y", "4g", 0.2017, 0.3643, 0], ["Rh", "2b", 0, 0, 0.5], ["B", "4h", 0.0537, 0.1924, 0.5], ["B", "4h", 0.1194, 0.5424, 0.5], ["B", "4h", 0.1385, 0.6975, 0.5], ["B", "8i", 0.2183, 0.1186, 0.1988]], "relaxed_in": "r²SCAN", "starting_structure": "a calculated one from the Alexandria database"}, "values": {"mean_charges_e": {"Y": 1.95, "Rh": -0.47, "B": -0.34}, "charges_of_unlike_sites_e": {"B1": -0.31, "B2": -0.34, "B3": -0.39, "B4": -0.34}, "mean_basin_volumes_Å3": {"Y": 14.1, "Rh": 16.4, "B": 8.8}}, "ground_state": {"method": "r²SCAN", "program": "our DFT code", "energy_above_hull_meV_per_atom": 0, "magnetic_order": "none"}, "run_times": {"this_property": ["Our DFT code, r²SCAN single point with Bader charges (26 atoms, 378 k-points): 21 s on 16 vCPUs (AMD EPYC)."]}}